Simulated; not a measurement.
{"formula": "Mg6Rh5Pd", "space_group": "Cmmm", "property": "orbital make-up of the electronic states", "method": {"name": "r²SCAN, with Löwdin's projections of the states", "program": "our DFT code", "known_error": "In our tests on 61 crystals, our DFT code and VASP agreed within 0.05 eV on a centre and 1 point on a share nine times in ten, but another choice of orbitals often changes a share by 10 to 60% of itself, and typically moves a centre by 0.1 eV, or by 0.3 for an early metal's d and 0.7 for a metal's p."}, "notes": ["Our DFT code projects the states on free atoms' orbitals, made orthogonal by Löwdin's method, and our own script averages over energy, so counts and shares are approximate.", "A shell's centre is the mean energy of the middle 80% of its filled states, over all its element's atoms, and its marks are the means around their 10% and 90% points. Its count includes its share of the bonds, so a formally empty shell has one too.", "Energies are from the Fermi level, and states are counted down to −12 eV. A shell may have gaps between its marks, so its centre is a mean and needn't be a level. Weight in a distant band can pull a mark far out, and the centre too.", "Densities of states are of both spins, and are converged to about 5%, except beside narrow peaks and in dips. Those at the Fermi level are averaged over about 0.1 eV, so beside a steep edge they take in its tail.", "The rest of the states lies in shells that aren't named, such as most elements' outer s, or in no orbital, as between the atoms. Most metals' empty p shells aren't projected on, so their neighbours' counts and shares take in part of that weight."], "values": {"filled_shells": {"Rh 4d": {"electrons_per_atom": 8.9, "centre_eV": -1.72, "lower_mark_eV": -3.3, "upper_mark_eV": -0.6}, "Pd 4d": {"electrons_per_atom": 9.6, "centre_eV": -3.01, "lower_mark_eV": -4.0, "upper_mark_eV": -1.5}}, "states_at_the_fermi_level_per_eV_per_atom": 0.45, "mean_states_per_eV_per_atom_in_ranges_from_the_fermi_level": {"−1.5 to 0 eV": 1.33, "−0.3 to 0 eV": 0.53, "0 to 0.3 eV": 0.41, "0 to 1.5 eV": 0.24}, "shares_at_the_fermi_level_percent": {"Rh 4d": 60, "Pd 4d": 4, "the rest": 36}, "states_at_the_fermi_level_per_eV_per_atom_of_its_element": {"Rh 4d": 0.65, "Pd 4d": 0.23}}, "structure": {"cell": {"a": 4.378, "b": 13.133, "c": 6.204}, "sites": [["Mg", "4k", 0, 0, 0.2471], ["Mg", "8n", 0, 0.3319, 0.2483], ["Rh", "2b", 0.5, 0, 0], ["Rh", "4i", 0, 0.166, 0], ["Rh", "4j", 0, 0.1663, 0.5], ["Pd", "2c", 0.5, 0, 0.5]], "relaxed_in": "r²SCAN", "starting_structure": "a calculated one from the Alexandria database"}, "ground_state": {"method": "r²SCAN", "program": "our DFT code", "energy_above_hull_meV_per_atom": 2, "magnetic_order": "none"}, "notes_on_the_results": {"notes": ["Within 1.5 eV of the Fermi level the density of states, per eV and atom and averaged over about 0.1 eV, is highest (2.07) at −1.00 eV. It stays above half of that from −2.08 to −0.38 eV, which reaches beyond those 1.5 eV. Within 1.5 eV of the Fermi level it is lowest (0.14) at +1.10 eV."]}, "run_times": {"this_property": ["Our DFT code, r²SCAN single point with density of states (12 atoms, 486 k-points, 2,816-point k-mesh for the density of states): 40 s on 16 vCPUs (AMD EPYC)."]}}